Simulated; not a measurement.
{"formula": "EuSnI4", "space_group": "P2/m", "property": "Mössbauer parameters", "of": {"nucleus": "151Eu"}, "method": {"name": "r²SCAN+rVV10", "program": "dft", "known_error": "In our tests its isomer shifts missed 26 measured ones by 1.3 mm/s on average, of a range of 14."}, "notes": ["The parameters are for atoms at rest. Velocities are for the γ ray of 21.54 keV. The coupling is eQVzz, for the ground level's tabulated quadrupole moment Q of +903 mb (Stone, IAEA, INDC(NDS)-0833, 2021).", "The isomer shift is against EuF₃, from the density at the nucleus by a straight line that is fitted to the measured shifts of 26 sites. It spreads the shifts of Eu(II) about half as widely again as they are measured. For Eu(III) it has held only in oxides and a fluoride. Beside Cl and Br, r²SCAN left that ion partly divalent, and its shift 4 mm/s too low. We haven't compared this nucleus's calculated couplings with measured ones.", "Spin–orbit coupling is left out, which can move the gradients at and beside Eu, Sn and I. In our tests it moved some heavy elements' by next to nothing, and Bi's in Bi₂Se₃ by over half.", "The gradients are those of the magnetic state, whose order, uneven filling of the orbitals or slight distortion can give a site a gradient or an asymmetry that the structure's symmetry forbids.", "Where the asymmetry is near 1, the signs and Vzz's axis say little.", "The remaining notes are on the crystal's structure and ground state.", "r²SCAN can make the volume of a compound of divalent Eu 5% too small.", "r²SCAN puts europium's filled 4f states too high, so the real gap may be much wider than r²SCAN's.", "With spin–orbit coupling a gap in r²SCAN+rVV10 is usually too narrow, so it needn't be nearer the real one than the gap without.", "r²SCAN+rVV10 can choose the wrong magnetic order, or give one to a crystal that really has none."], "caution": "The crystal's structure or ground state is in some doubt; see the notes after the results.", "structure": {"cell": {"a": 6.978, "b": 4.557, "c": 7.949, "beta": 90.3}, "sites": [["Eu", "1a", 0, 0, 0], ["Sn", "1f", 0, 0.5, 0.5], ["I", "2m", 0.26, 0, 0.337], ["I", "2n", 0.2631, 0.5, 0.8296]], "relaxed_in": "r²SCAN+rVV10", "starting_structure": "a calculated one from the Alexandria database"}, "values": {"sites": {"Eu": {"isomer_shift_mm_per_s": -13.1, "quadrupole_coupling_mm_per_s": -1.53, "Vzz_1e21_V_per_m2": -1.21, "asymmetry": 0.87, "Vzz_axis": "at 46° to its shortest bond (to I)"}}}, "ground_state": {"method": "r²SCAN+rVV10", "program": "dft", "energy_above_hull_meV_per_atom": 5, "magnetic_order": "ferromagnetic", "kind_of_order_is_decided_in_this_method": false}, "notes_on_the_results": {"notes": ["No hyperfine field is given, since in our tests at Eu and Gd its contact part was 3 to 8 times the whole measured field.", "The remaining notes are on the crystal's structure and ground state.", "The magnetic order is undecided, since the lowest states are too close to rank with confidence."]}, "run_times": {"this_property": ["r²SCAN+rVV10 single point with electric field gradients (6 atoms, 144 k-points, spin-polarised): 30 s on 16 vCPUs (Intel Xeon)."]}}